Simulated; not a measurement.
{"series": "The ions of WX2, in the gas", "what_changes": "the ligand X", "about": "These values are gathered from the members' own records, and the series may have further members that aren't given here. A pair of members is compared in the methods that have both. The methods disagree on it if two put it in opposite orders, each by more than any stated margin, and it's otherwise too close to tell if one is within that margin. Signs are counted likewise. A percentage is null where the mean size is within the margin. Agreement between methods doesn't show that they're right.", "quantities": [{"quantity": "the vertical ionisation energy, in eV", "methods_and_checks": ["Single points in PySCF, in a triple-zeta basis with diffuse functions (quadruple zeta for CCSD(T)), on ωB97X-D3(BJ) structures, with a shared spin–orbit shift and, unless the value is vertical, zero-point energy. A member may never have been made. The check that follows covers only the members that are marked as within it. On 24 measured vertical ionisation energies of transition metals' compounds (d⁰ and d¹⁰ halides and oxides, metallocenes and two carbonyls), ωB97M-V is off by a mean of 0.22 eV (2.3%), which passes the limit of 5% that was set beforehand, as do its trends."], "members": [{"member": "WCp2 (X = Cp)", "ωB97M-V": 5.81, "PBE0-D3(BJ)": 5.82, "r²SCAN-D4": 5.88, "B2GP-PLYP-D3(BJ)": 5.94}, {"member": "WH2 (X = H)", "ωB97M-V": 8.28, "PBE0-D3(BJ)": 8.41, "r²SCAN-D4": 8.47, "B2GP-PLYP-D3(BJ)": 8.25, "CCSD(T)": 8.28}, {"member": "WF2 (X = F)", "note": "The methods disagree on the spin of WF2: the singlet is lower in r²SCAN-D4, by up to 0.13 eV. The relaxed WF2 is taken as the triplet in every method. The methods disagree on the spin of WF2: the quintet is lower in r²SCAN-D4, by up to 0.09 eV. The relaxed WF2 is taken as the triplet in every method.", "ωB97M-V": 8.87, "PBE0-D3(BJ)": 8.48, "r²SCAN-D4": 8.24, "B2GP-PLYP-D3(BJ)": 8.66, "CCSD(T)": 8.62}, {"member": "WCl2 (X = Cl)", "note": "The triplet of WCl2 lies too close to its quintet to be sure of its spin.", "ωB97M-V": 8.3, "PBE0-D3(BJ)": 8.29, "r²SCAN-D4": 8.16, "B2GP-PLYP-D3(BJ)": 8.17, "CCSD(T)": 8.21}, {"member": "WBr2 (X = Br)", "ωB97M-V": 8.17, "PBE0-D3(BJ)": 8.08, "r²SCAN-D4": 7.95, "B2GP-PLYP-D3(BJ)": 7.95, "CCSD(T)": 8.01}, {"member": "WI2 (X = I)", "ωB97M-V": 7.92, "PBE0-D3(BJ)": 7.75, "r²SCAN-D4": 7.62, "B2GP-PLYP-D3(BJ)": 7.59, "CCSD(T)": 7.65}, {"member": "W(NH2)2 (X = NH2, amido)", "note": "The methods disagree on the spin of W(NH2)2: the triplet is lower in ωB97M-V, by up to 0.04 eV. The relaxed W(NH2)2 is taken as the quintet in every method.", "ωB97M-V": 7.42, "PBE0-D3(BJ)": 7.42, "r²SCAN-D4": 7.34, "B2GP-PLYP-D3(BJ)": 7.39, "CCSD(T)": 7.45}, {"member": "W(OH)2 (X = OH, hydroxo)", "note": "The methods disagree on the spin of W(OH)2: the singlet is lower in r²SCAN-D4, by up to 0.12 eV. The relaxed W(OH)2 is taken as the triplet in every method.", "ωB97M-V": 7.26, "PBE0-D3(BJ)": 6.86, "r²SCAN-D4": 6.63, "B2GP-PLYP-D3(BJ)": 7.04, "CCSD(T)": 7.02}, {"member": "W(OMe)2 (X = OMe, methoxo)", "note": "The methods disagree on the spin of W(OMe)2: the singlet is lower in r²SCAN-D4, by up to 0.12 eV. The relaxed W(OMe)2 is taken as the triplet in every method.", "ωB97M-V": 6.81, "PBE0-D3(BJ)": 6.38, "r²SCAN-D4": 6.14, "B2GP-PLYP-D3(BJ)": 6.56, "CCSD(T)": 6.57}], "agreement": {"margin": 0.05, "all methods": {"on_each_member's_sign": {"agree": 9, "disagree": 0}, "on_each_pair's_order": {"agree": 34, "disagree": 1, "too_close_to_tell": 1}}, "PBE0-D3(BJ) against ωB97M-V": {"on_each_member's_sign": {"agree": 9, "disagree": 0}, "on_each_pair's_order": {"agree": 35, "disagree": 0, "too_close_to_tell": 1}, "mean_difference": -0.15, "mean_absolute_difference_as_percent_of_the_mean_size": 2.4, "mean_absolute_difference_in_changes_between_members_as_percent_of_their_mean_size": 22.6}, "r²SCAN-D4 against ωB97M-V": {"on_each_member's_sign": {"agree": 9, "disagree": 0}, "on_each_pair's_order": {"agree": 34, "disagree": 1, "too_close_to_tell": 1}, "mean_difference": -0.268, "mean_absolute_difference_as_percent_of_the_mean_size": 4.3, "mean_absolute_difference_in_changes_between_members_as_percent_of_their_mean_size": 34.9}, "B2GP-PLYP-D3(BJ) against ωB97M-V": {"on_each_member's_sign": {"agree": 9, "disagree": 0}, "on_each_pair's_order": {"agree": 35, "disagree": 0, "too_close_to_tell": 1}, "mean_difference": -0.143, "mean_absolute_difference_as_percent_of_the_mean_size": 2.3, "mean_absolute_difference_in_changes_between_members_as_percent_of_their_mean_size": 15.2}, "CCSD(T) against ωB97M-V": {"on_each_member's_sign": {"agree": 8, "disagree": 0}, "on_each_pair's_order": {"agree": 27, "disagree": 0, "too_close_to_tell": 1}, "mean_difference": -0.152, "mean_absolute_difference_as_percent_of_the_mean_size": 2.0, "mean_absolute_difference_in_changes_between_members_as_percent_of_their_mean_size": 17.3}}}, {"quantity": "the adiabatic ionisation energy, in eV", "methods_and_checks": ["Single points in PySCF, in a triple-zeta basis with diffuse functions (quadruple zeta for CCSD(T)), on ωB97X-D3(BJ) structures, with a shared spin–orbit shift and, unless the value is vertical, zero-point energy. A member may never have been made. Each ion has the lowest form that any start reached. Other isomers weren't searched for, and may lie lower. The check that follows covers only the members that are marked as within it. On 23 measured adiabatic ionisation energies of transition metals' compounds (small oxides, carbonyls, Cp compounds and three monofluorides), ωB97M-V is off by a mean of 0.22 eV (2.9%), which passes the limit of 5% that was set beforehand, as do its trends."], "members": [{"member": "WCp2 (X = Cp)", "ωB97M-V": 5.73, "PBE0-D3(BJ)": 5.76, "r²SCAN-D4": 5.82, "B2GP-PLYP-D3(BJ)": 5.86}, {"member": "WH2 (X = H)", "note": "WH2⁺ has 1 new H–H contact at a bonding distance (0.80 Å). So this value isn't comparable with an intact ion's.", "ωB97M-V": 8.31, "PBE0-D3(BJ)": 8.33, "r²SCAN-D4": 8.42, "B2GP-PLYP-D3(BJ)": 8.26, "CCSD(T)": 8.2}, {"member": "WF2 (X = F)", "note": "The methods disagree on the spin of WF2: the singlet is lower in r²SCAN-D4, by up to 0.13 eV. The relaxed WF2 is taken as the triplet in every method. The methods disagree on the spin of WF2: the quintet is lower in r²SCAN-D4, by up to 0.09 eV. The relaxed WF2 is taken as the triplet in every method.", "ωB97M-V": 8.76, "PBE0-D3(BJ)": 8.36, "r²SCAN-D4": 8.12, "B2GP-PLYP-D3(BJ)": 8.57, "CCSD(T)": 8.54}, {"member": "WCl2 (X = Cl)", "note": "The triplet of WCl2 lies too close to its quintet to be sure of its spin.", "ωB97M-V": 8.04, "PBE0-D3(BJ)": 8.02, "r²SCAN-D4": 7.92, "B2GP-PLYP-D3(BJ)": 7.91, "CCSD(T)": 7.98}, {"member": "WBr2 (X = Br)", "ωB97M-V": 7.94, "PBE0-D3(BJ)": 7.86, "r²SCAN-D4": 7.76, "B2GP-PLYP-D3(BJ)": 7.75, "CCSD(T)": 7.84}, {"member": "WI2 (X = I)", "ωB97M-V": 7.84, "PBE0-D3(BJ)": 7.69, "r²SCAN-D4": 7.58, "B2GP-PLYP-D3(BJ)": 7.53, "CCSD(T)": 7.62}, {"member": "W(NH2)2 (X = NH2, amido)", "note": "The methods disagree on the spin of W(NH2)2: the triplet is lower in ωB97M-V, by up to 0.04 eV. The relaxed W(NH2)2 is taken as the quintet in every method.", "ωB97M-V": 6.47, "PBE0-D3(BJ)": 6.47, "r²SCAN-D4": 6.38, "B2GP-PLYP-D3(BJ)": 6.41, "CCSD(T)": 6.54}, {"member": "W(OH)2 (X = OH, hydroxo)", "note": "The methods disagree on the spin of W(OH)2: the singlet is lower in r²SCAN-D4, by up to 0.12 eV. The relaxed W(OH)2 is taken as the triplet in every method.", "ωB97M-V": 7.22, "PBE0-D3(BJ)": 6.82, "r²SCAN-D4": 6.6, "B2GP-PLYP-D3(BJ)": 7.01, "CCSD(T)": 6.99}, {"member": "W(OMe)2 (X = OMe, methoxo)", "note": "The methods disagree on the spin of W(OMe)2: the singlet is lower in r²SCAN-D4, by up to 0.12 eV. The relaxed W(OMe)2 is taken as the triplet in every method.", "ωB97M-V": 6.76, "PBE0-D3(BJ)": 6.34, "r²SCAN-D4": 6.11, "B2GP-PLYP-D3(BJ)": 6.52, "CCSD(T)": 6.52}], "agreement": {"margin": 0.05, "all methods": {"on_each_member's_sign": {"agree": 9, "disagree": 0}, "on_each_pair's_order": {"agree": 34, "disagree": 2}}, "PBE0-D3(BJ) against ωB97M-V": {"on_each_member's_sign": {"agree": 9, "disagree": 0}, "on_each_pair's_order": {"agree": 34, "disagree": 1, "too_close_to_tell": 1}, "mean_difference": -0.158, "mean_absolute_difference_as_percent_of_the_mean_size": 2.3, "mean_absolute_difference_in_changes_between_members_as_percent_of_their_mean_size": 19.1}, "r²SCAN-D4 against ωB97M-V": {"on_each_member's_sign": {"agree": 9, "disagree": 0}, "on_each_pair's_order": {"agree": 34, "disagree": 2}, "mean_difference": -0.262, "mean_absolute_difference_as_percent_of_the_mean_size": 4.1, "mean_absolute_difference_in_changes_between_members_as_percent_of_their_mean_size": 30.7}, "B2GP-PLYP-D3(BJ) against ωB97M-V": {"on_each_member's_sign": {"agree": 9, "disagree": 0}, "on_each_pair's_order": {"agree": 36, "disagree": 0}, "mean_difference": -0.139, "mean_absolute_difference_as_percent_of_the_mean_size": 2.3, "mean_absolute_difference_in_changes_between_members_as_percent_of_their_mean_size": 12.9}, "CCSD(T) against ωB97M-V": {"on_each_member's_sign": {"agree": 8, "disagree": 0}, "on_each_pair's_order": {"agree": 27, "disagree": 0, "too_close_to_tell": 1}, "mean_difference": -0.139, "mean_absolute_difference_as_percent_of_the_mean_size": 2.0, "mean_absolute_difference_in_changes_between_members_as_percent_of_their_mean_size": 13.2}}}, {"quantity": "the adiabatic electron affinity, in eV", "methods_and_checks": ["Single points in PySCF, in a triple-zeta basis with diffuse functions (quadruple zeta for CCSD(T)), on ωB97X-D3(BJ) structures, with a shared spin–orbit shift and, unless the value is vertical, zero-point energy. A member may never have been made. Each ion has the lowest form that any start reached. Other isomers weren't searched for, and may lie lower. The check that follows covers only the members that are marked as within it. On 36 measured adiabatic electron affinities of transition metals' compounds (mostly oxides and carbonyls, with only two halides), ωB97M-V is off by a mean of 0.20 eV (9.8%), which passes the limit of 12% that was set beforehand, as do its trends."], "members": [{"member": "WCp2 (X = Cp)", "note": "It's within the check.", "ωB97M-V": 0.35, "PBE0-D3(BJ)": 0.32, "r²SCAN-D4": 0.35, "B2GP-PLYP-D3(BJ)": 0.56}, {"member": "WH2 (X = H)", "ωB97M-V": 0.74, "PBE0-D3(BJ)": 0.75, "r²SCAN-D4": 0.72, "B2GP-PLYP-D3(BJ)": 0.64, "CCSD(T)": 0.8}, {"member": "WF2 (X = F)", "note": "The methods disagree on the spin of WF2: the singlet is lower in r²SCAN-D4, by up to 0.13 eV. The relaxed WF2 is taken as the triplet in every method. The methods disagree on the spin of WF2: the quintet is lower in r²SCAN-D4, by up to 0.09 eV. The relaxed WF2 is taken as the triplet in every method. Its own record has more doubts.", "ωB97M-V": 0.95, "PBE0-D3(BJ)": 1.06, "r²SCAN-D4": 1.07, "B2GP-PLYP-D3(BJ)": 0.96, "CCSD(T)": 1.07}, {"member": "WCl2 (X = Cl)", "note": "The methods disagree on the spin of WCl2⁻: the sextet is lower in PBE0-D3(BJ) and r²SCAN-D4, by up to 0.41 eV. The relaxed WCl2⁻ is taken as the quartet in every method. The triplet of WCl2 lies too close to its quintet to be sure of its spin.", "ωB97M-V": 2.15, "PBE0-D3(BJ)": 1.78, "r²SCAN-D4": 1.65, "B2GP-PLYP-D3(BJ)": 2.03, "CCSD(T)": 2.07}, {"member": "WBr2 (X = Br)", "note": "The quartet of WBr2⁻ lies too close to its sextet to be sure of its spin.", "ωB97M-V": 2.0, "PBE0-D3(BJ)": 2.05, "r²SCAN-D4": 2.0, "B2GP-PLYP-D3(BJ)": 1.96, "CCSD(T)": 2.09}, {"member": "WI2 (X = I)", "ωB97M-V": 2.35, "PBE0-D3(BJ)": 2.35, "r²SCAN-D4": 2.3, "B2GP-PLYP-D3(BJ)": 2.24, "CCSD(T)": 2.37}, {"member": "W(NH2)2 (X = NH2, amido)", "note": "The methods disagree on the spin of W(NH2)2: the triplet is lower in ωB97M-V, by up to 0.04 eV. The relaxed W(NH2)2 is taken as the quintet in every method.", "ωB97M-V": 0.83, "PBE0-D3(BJ)": 0.54, "r²SCAN-D4": 0.46, "B2GP-PLYP-D3(BJ)": 0.73, "CCSD(T)": 0.84}, {"member": "W(OH)2 (X = OH, hydroxo)", "note": "The methods disagree on the spin of W(OH)2: the singlet is lower in r²SCAN-D4, by up to 0.12 eV. The relaxed W(OH)2 is taken as the triplet in every method.", "ωB97M-V": 0.36, "PBE0-D3(BJ)": 0.49, "r²SCAN-D4": 0.53, "B2GP-PLYP-D3(BJ)": 0.35, "CCSD(T)": 0.52}, {"member": "W(OMe)2 (X = OMe, methoxo)", "note": "In ωB97M-V the anion lies above the neutral and a free electron, so it's at best metastable. The methods disagree on the spin of W(OMe)2: the singlet is lower in r²SCAN-D4, by up to 0.12 eV. The relaxed W(OMe)2 is taken as the triplet in every method.", "ωB97M-V": -0.01, "PBE0-D3(BJ)": 0.07, "r²SCAN-D4": 0.12, "B2GP-PLYP-D3(BJ)": -0.11, "CCSD(T)": 0.07}], "agreement": {"margin": 0.05, "all methods": {"on_each_member's_sign": {"agree": 8, "disagree": 1}, "on_each_pair's_order": {"agree": 32, "disagree": 4}}, "PBE0-D3(BJ) against ωB97M-V": {"on_each_member's_sign": {"agree": 8, "disagree": 0, "too_close_to_tell": 1}, "on_each_pair's_order": {"agree": 32, "disagree": 2, "too_close_to_tell": 2}, "mean_difference": -0.0344, "mean_absolute_difference_as_percent_of_the_mean_size": 11.0, "mean_absolute_difference_in_changes_between_members_as_percent_of_their_mean_size": 18.9}, "r²SCAN-D4 against ωB97M-V": {"on_each_member's_sign": {"agree": 8, "disagree": 0, "too_close_to_tell": 1}, "on_each_pair's_order": {"agree": 32, "disagree": 3, "too_close_to_tell": 1}, "mean_difference": -0.0578, "mean_absolute_difference_as_percent_of_the_mean_size": 14.0, "mean_absolute_difference_in_changes_between_members_as_percent_of_their_mean_size": 24.8}, "B2GP-PLYP-D3(BJ) against ωB97M-V": {"on_each_member's_sign": {"agree": 8, "disagree": 0, "too_close_to_tell": 1}, "on_each_pair's_order": {"agree": 35, "disagree": 0, "too_close_to_tell": 1}, "mean_difference": -0.04, "mean_absolute_difference_as_percent_of_the_mean_size": 8.2, "mean_absolute_difference_in_changes_between_members_as_percent_of_their_mean_size": 10.5}, "CCSD(T) against ωB97M-V": {"on_each_member's_sign": {"agree": 7, "disagree": 0, "too_close_to_tell": 1}, "on_each_pair's_order": {"agree": 26, "disagree": 0, "too_close_to_tell": 2}, "mean_difference": 0.0575, "mean_absolute_difference_as_percent_of_the_mean_size": 6.6, "mean_absolute_difference_in_changes_between_members_as_percent_of_their_mean_size": 8.4}}}, {"quantity": "the peak of the total cross section for ionisation by electrons, in Å²", "methods_and_checks": ["The binary-encounter-Bethe (BEB) model, on PySCF's Hartree–Fock orbitals with its threshold moved to DFT's ionisation energy, or on G₀W₀'s levels from ωB97X-D3(BJ). Both have core potentials beyond Ne. On 1 measured peak cross section of a transition metal's compound, BEB on Hartree–Fock's levels is off by 0.30 Å² (2.0%), but that is too few to judge."], "members": [{"member": "WCp2 (X = Cp)", "BEB on Hartree–Fock's levels": 28.1, "BEB on G₀W₀'s levels": 33.0}, {"member": "WH2 (X = H)", "BEB on Hartree–Fock's levels": 7.44, "BEB on G₀W₀'s levels": 8.04}, {"member": "WF2 (X = F)", "note": "The methods disagree on the spin of WF2: the singlet is lower in r²SCAN-D4, by up to 0.13 eV. The relaxed WF2 is taken as the triplet in every method. The methods disagree on the spin of WF2: the quintet is lower in r²SCAN-D4, by up to 0.09 eV. The relaxed WF2 is taken as the triplet in every method.", "BEB on Hartree–Fock's levels": 6.32, "BEB on G₀W₀'s levels": 7.74}, {"member": "WCl2 (X = Cl)", "note": "The triplet of WCl2 lies too close to its quintet to be sure of its spin.", "BEB on Hartree–Fock's levels": 11.3, "BEB on G₀W₀'s levels": 13.0}, {"member": "WBr2 (X = Br)", "BEB on Hartree–Fock's levels": 13.0, "BEB on G₀W₀'s levels": 14.8}, {"member": "WI2 (X = I)", "BEB on Hartree–Fock's levels": 15.5, "BEB on G₀W₀'s levels": 17.5}, {"member": "W(NH2)2 (X = NH2, amido)", "note": "The methods disagree on the spin of W(NH2)2: the triplet is lower in ωB97M-V, by up to 0.04 eV. The relaxed W(NH2)2 is taken as the quintet in every method.", "BEB on Hartree–Fock's levels": 11.1, "BEB on G₀W₀'s levels": 13.1}, {"member": "W(OH)2 (X = OH, hydroxo)", "note": "The methods disagree on the spin of W(OH)2: the singlet is lower in r²SCAN-D4, by up to 0.12 eV. The relaxed W(OH)2 is taken as the triplet in every method.", "BEB on Hartree–Fock's levels": 8.87, "BEB on G₀W₀'s levels": 10.9}, {"member": "W(OMe)2 (X = OMe, methoxo)", "note": "The methods disagree on the spin of W(OMe)2: the singlet is lower in r²SCAN-D4, by up to 0.12 eV. The relaxed W(OMe)2 is taken as the triplet in every method.", "BEB on Hartree–Fock's levels": 13.8, "BEB on G₀W₀'s levels": 16.6}], "agreement": {"BEB on G₀W₀'s levels against BEB on Hartree–Fock's levels": {"on_each_member's_sign": {"agree": 9, "disagree": 0}, "on_each_pair's_order": {"agree": 35, "disagree": 1}, "mean_difference": 2.14, "mean_absolute_difference_as_percent_of_the_mean_size": 16.7, "mean_absolute_difference_in_changes_between_members_as_percent_of_their_mean_size": 18.0}}}, {"quantity": "the mean static electronic polarisability, in Å³", "methods_and_checks": ["ωB97M-V without its VV10 term, in PySCF, with all electrons in x2c-TZVPPall and diffuse functions. The polarisability is the electronic part alone, from the dipole in small static fields. The check that follows covers only the members that are marked as within it. On 16 measured polarisabilities (of hydrides, halides, three metallocenes and OsO4), ωB97M-V is off by a mean of 0.31 Å³ (3.6%), which passes the limit of 6% that was set beforehand, as do its trends."], "members": [{"member": "WCp2 (X = Cp)", "ωB97M-V": 20.8}, {"member": "WH2 (X = H)", "ωB97M-V": 8.4}, {"member": "WF2 (X = F)", "note": "The methods disagree on the spin of WF2: the singlet is lower in r²SCAN-D4, by up to 0.13 eV. The relaxed WF2 is taken as the triplet in every method. The methods disagree on the spin of WF2: the quintet is lower in r²SCAN-D4, by up to 0.09 eV. The relaxed WF2 is taken as the triplet in every method.", "ωB97M-V": 7.38}, {"member": "WCl2 (X = Cl)", "note": "The triplet of WCl2 lies too close to its quintet to be sure of its spin.", "ωB97M-V": 10.9}, {"member": "WBr2 (X = Br)", "ωB97M-V": 13.3}, {"member": "WI2 (X = I)", "ωB97M-V": 17.7}, {"member": "W(NH2)2 (X = NH2, amido)", "note": "The methods disagree on the spin of W(NH2)2: the triplet is lower in ωB97M-V, by up to 0.04 eV. The relaxed W(NH2)2 is taken as the quintet in every method.", "ωB97M-V": 10.6}, {"member": "W(OH)2 (X = OH, hydroxo)", "note": "The methods disagree on the spin of W(OH)2: the singlet is lower in r²SCAN-D4, by up to 0.12 eV. The relaxed W(OH)2 is taken as the triplet in every method.", "ωB97M-V": 9.4}, {"member": "W(OMe)2 (X = OMe, methoxo)", "note": "The methods disagree on the spin of W(OMe)2: the singlet is lower in r²SCAN-D4, by up to 0.12 eV. The relaxed W(OMe)2 is taken as the triplet in every method.", "ωB97M-V": 14.1}]}]}